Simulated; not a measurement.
{"material": "amorphous In₀.₉Hf₀.₁O₁.₅₅ on 4H-SiC", "family": "amorphous insulators on GaN and silicon carbide", "design": {"channel": "4H-SiC", "host": "In", "guest": "Hf", "share": 0.1, "nitrogen": 0}, "what": "one periodic stack of amorphous In₀.₉Hf₀.₁O₁.₅₅ and 4H-SiC(0001), with two interfaces", "formula": "Hf4In38C120H24O77Si120", "method": "Quenched from the melt with the learned potential PET-MAD, and partly relaxed in r²SCAN with the channel's inner planes held. The barriers use this stack's line-up, HSE06 edges for the channel, and dielectric-dependent PBE0 edges for the vibrating glass. The channel is two mirrored halves, whose backs are capped with hydrogen and face each other across a gap.", "check_against_measurements": {"summary": "Barriers for holes were compared with 18 photoemission values from three groups, mostly of simple oxides on GaN. A change of insulator within one group's values was 0.63 eV off, against 1.03 eV for predicting no change, but among the metal oxides alone it was hardly better than predicting no change. Barriers for electrons failed the same check (1.6 eV off, no better than no change), and oxynitrides, the interface's own dipole and the other properties are unchecked.", "properties": {"barrier for holes": {"bar": "missed, with an error in a change of 0.63 eV, where 0.5 was allowed and predicting no change gives 1.03", "least_change_taken_as_resolved": "0.65 eV"}}, "failed": {"barrier for electrons": "an error in a change of 1.63 eV, against a bar of 0.50 and 1.60 for predicting no change"}}, "known_limit": "Against 12 measured cases on GaN and SiC, ten of this method's conduction edges were within about 0.8 eV, as often high as low. MgO's was about 3 eV too low, and that of an oxide of Al and Ti 1.5 eV too high. So a change in the barrier for electrons between insulators was no better than predicting none.", "caveats": ["By our own rule, a cell is partly crystallised if its cations' strongest Bragg peak is over half a perfect crystal's. Glassy ones have 0.15 to 0.4 of it, and some lie between.", "The hybrid's gaps of these glasses can miss those of real films by about 2 eV either way. Silica's is 9.9 eV against a measured 8.9 (Afanas'ev and Stesmans, 2000), and MgO's barriers on GaN are 2.3 eV for holes and 0.1 for electrons, against a measured 1.2 and 2.8 (Supardan and colleagues, 2019)."], "quench_ps": 13.8, "partly_crystallised": false, "strongest_bragg_peak_of_the_cations": 0.392, "barriers_ev": {"electrons": null, "holes": null}, "r2scan_gap_at_one_k_point_ev": 0.182, "largest_force_left_ev_angstrom": 0.185, "structure_from_learned_potential": {"lattice_angstrom": [[9.228, 5.328, 0.0], [-9.228, 5.328, 0.0], [0.0, 0.0, 46.825]], "sites_fractional": [["Si", 0.9999, 0.507, 0.5854], ["Si", 0.1656, 0.8387, 0.5858], ["Si", 0.9985, 0.0059, 0.5854], ["Si", 0.1664, 0.3384, 0.585], ["Si", 0.3332, 0.6728, 0.5858], ["Si", 0.333, 0.1714, 0.5852], ["Si", 0.5024, 0.5078, 0.5855], ["Si", 0.6682, 0.8422, 0.5864], ["Si", 0.4993, 0.0045, 0.586], ["Si", 0.6671, 0.3387, 0.5857], ["Si", 0.8349, 0.6736, 0.5863], ["Si", 0.8362, 0.177, 0.584], ["C", 0.1682, 0.6734, 0.572], ["C", 0.3334, 0.0047, 0.5721], ["C", 0.1672, 0.1715, 0.5718], ["C", 0.3348, 0.5061, 0.5723], ["C", 0.5004, 0.8383, 0.5725], ["C", 0.4999, 0.339, 0.5722], ["C", 0.6677, 0.6743, 0.5726], ["C", 0.8325, 0.0057, 0.5718], ["C", 0.6647, 0.1709, 0.5719], ["C", 0.8323, 0.505, 0.5721], ["C", 0.0004, 0.8387, 0.5721], ["C", 0.0032, 0.3415, 0.5711], ["Si", 0.167, 0.6679, 0.5318], ["Si", 0.3333, 0.0006, 0.5318], ["Si", 0.1667, 0.1673, 0.5317], ["Si", 0.3336, 0.5012, 0.5318], ["Si", 0.5001, 0.8341, 0.5319], ["Si", 0.4999, 0.3343, 0.5318], ["Si", 0.6668, 0.6681, 0.532], ["Si", 0.8329, 0.0004, 0.5317], ["Si", 0.6659, 0.1673, 0.5317], ["Si", 0.833, 0.5007, 0.5319], ["Si", 0.0, 0.8339, 0.5319], ["Si", 0.0008, 0.3349, 0.5314], ["C", 0.1667, 0.5, 0.5181], ["C", 0.3333, 0.8333, 0.5181], ["C", 0.1667, 1.0, 0.5181], ["C", 0.3333, 0.3333, 0.5181], ["C", 0.5, 0.6667, 0.5181], ["C", 0.5, 0.1667, 0.5181], ["C", 0.6667, 0.5, 0.5181], ["C", 0.8333, 0.8333, 0.5181], ["C", 0.6667, 1.0, 0.5181], ["C", 0.8333, 0.3333, 0.5181], ["C", 0.0, 0.6667, 0.5181], ["C", 0.0, 0.1667, 0.5181], ["Si", 0.1667, 0.5, 0.4777], ["Si", 0.3333, 0.8333, 0.4777], ["Si", 0.1667, 1.0, 0.4777], ["Si", 0.3333, 0.3333, 0.4777], ["Si", 0.5, 0.6667, 0.4777], ["Si", 0.5, 0.1667, 0.4777], ["Si", 0.6667, 0.5, 0.4777], ["Si", 0.8333, 0.8333, 0.4777], ["Si", 0.6667, 1.0, 0.4777], ["Si", 0.8333, 0.3333, 0.4777], ["Si", 0.0, 0.6667, 0.4777], ["Si", 0.0, 0.1667, 0.4777], ["C", 0.1667, 0.6667, 0.4642], ["C", 0.3333, 0.0, 0.4642], ["C", 0.1667, 0.1667, 0.4642], ["C", 0.3333, 0.5, 0.4642], ["C", 0.5, 0.8333, 0.4642], ["C", 0.5, 0.3333, 0.4642], ["C", 0.6667, 0.6667, 0.4642], ["C", 0.8333, 0.0, 0.4642], ["C", 0.6667, 0.1667, 0.4642], ["C", 0.8333, 0.5, 0.4642], ["C", 0.0, 0.8333, 0.4642], ["C", 0.0, 0.3333, 0.4642], ["Si", 0.1667, 0.6667, 0.4239], ["Si", 0.3333, 0.0, 0.4239], ["Si", 0.1667, 0.1667, 0.4239], ["Si", 0.3333, 0.5, 0.4239], ["Si", 0.5, 0.8333, 0.4239], ["Si", 0.5, 0.3333, 0.4239], ["Si", 0.6667, 0.6667, 0.4239], ["Si", 0.8333, 0.0, 0.4239], ["Si", 0.6667, 0.1667, 0.4239], ["Si", 0.8333, 0.5, 0.4239], ["Si", 0.0, 0.8333, 0.4239], ["Si", 0.0, 0.3333, 0.4239], ["C", 1.0, 0.5, 0.4106], ["C", 0.1667, 0.8333, 0.4106], ["C", 0.0, 0.0, 0.4106], ["C", 0.1667, 0.3333, 0.4106], ["C", 0.3333, 0.6667, 0.4106], ["C", 0.3333, 0.1667, 0.4106], ["C", 0.5, 0.5, 0.4106], ["C", 0.6667, 0.8333, 0.4106], ["C", 0.5, 1.0, 0.4106], ["C", 0.6667, 0.3333, 0.4106], ["C", 0.8333, 0.6667, 0.4106], ["C", 0.8333, 0.1667, 0.4106], ["Si", 1.0, 0.5, 0.3702], ["Si", 0.1667, 0.8333, 0.3702], ["Si", 0.0, 0.0, 0.3702], ["Si", 0.1667, 0.3333, 0.3702], ["Si", 0.3333, 0.6667, 0.3702], ["Si", 0.3333, 0.1667, 0.3702], ["Si", 0.5, 0.5, 0.3702], ["Si", 0.6667, 0.8333, 0.3702], ["Si", 0.5, 1.0, 0.3702], ["Si", 0.6667, 0.3333, 0.3702], ["Si", 0.8333, 0.6667, 0.3702], ["Si", 0.8333, 0.1667, 0.3702], ["C", 0.1667, 0.6667, 0.3567], ["C", 0.3333, 0.0, 0.3567], ["C", 0.1667, 0.1667, 0.3567], ["C", 0.3333, 0.5, 0.3567], ["C", 0.5, 0.8333, 0.3567], ["C", 0.5, 0.3333, 0.3567], ["C", 0.6667, 0.6667, 0.3567], ["C", 0.8333, 0.0, 0.3567], ["C", 0.6667, 0.1667, 0.3567], ["C", 0.8333, 0.5, 0.3567], ["C", 0.0, 0.8333, 0.3567], ["C", 0.0, 0.3333, 0.3567], ["H", 0.1667, 0.6667, 0.3338], ["H", 0.3333, 0.0, 0.3338], ["H", 0.1667, 0.1667, 0.3338], ["H", 0.3333, 0.5, 0.3338], ["H", 0.5, 0.8333, 0.3338], ["H", 0.5, 0.3333, 0.3338], ["H", 0.6667, 0.6667, 0.3338], ["H", 0.8333, 0.0, 0.3338], ["H", 0.6667, 0.1667, 0.3338], ["H", 0.8333, 0.5, 0.3338], ["H", 0.0, 0.8333, 0.3338], ["H", 0.0, 0.3333, 0.3338], ["Si", 0.0005, 0.501, 0.9989], ["Si", 0.1706, 0.8343, 0.9997], ["Si", 0.0027, 1.0, 0.0002], ["Si", 0.1612, 0.3323, 0.9997], ["Si", 0.3333, 0.6688, 0.9989], ["Si", 0.3316, 0.1691, 0.0001], ["Si", 0.4984, 0.501, 0.9998], ["Si", 0.6667, 0.836, 0.9992], ["Si", 0.5006, 0.0024, 0.9998], ["Si", 0.6664, 0.3348, 0.9985], ["Si", 0.8312, 0.6649, 0.0006], ["Si", 0.8324, 0.1687, 0.9988], ["C", 0.1682, 0.6675, 0.0133], ["C", 0.3344, 0.0027, 0.0133], ["C", 0.1657, 0.1678, 0.0137], ["C", 0.3315, 0.5008, 0.0127], ["C", 0.5004, 0.8348, 0.0128], ["C", 0.4998, 0.3356, 0.0133], ["C", 0.665, 0.6682, 0.013], ["C", 0.834, 0.0006, 0.0127], ["C", 0.6663, 0.1681, 0.0131], ["C", 0.8327, 0.4997, 0.0131], ["C", 0.0011, 0.8323, 0.0133], ["C", 0.9975, 0.3336, 0.0134], ["Si", 0.167, 0.6666, 0.0534], ["Si", 0.3337, 0.0006, 0.0535], ["Si", 0.1665, 0.167, 0.0537], ["Si", 0.3328, 0.5001, 0.0532], ["Si", 0.5, 0.8336, 0.0533], ["Si", 0.5001, 0.3338, 0.0534], ["Si", 0.6662, 0.667, 0.0535], ["Si", 0.8334, 0.0002, 0.0532], ["Si", 0.6668, 0.1672, 0.0532], ["Si", 0.8332, 0.4995, 0.0533], ["Si", 0.0004, 0.833, 0.0535], ["Si", 0.9993, 0.3333, 0.0534], ["C", 0.1667, 0.5, 0.0671], ["C", 0.3333, 0.8333, 0.0671], ["C", 0.1667, 1.0, 0.0671], ["C", 0.3333, 0.3333, 0.0671], ["C", 0.5, 0.6667, 0.0671], ["C", 0.5, 0.1667, 0.0671], ["C", 0.6667, 0.5, 0.0671], ["C", 0.8333, 0.8333, 0.0671], ["C", 0.6667, 1.0, 0.0671], ["C", 0.8333, 0.3333, 0.0671], ["C", 0.0, 0.6667, 0.0671], ["C", 0.0, 0.1667, 0.0671], ["Si", 0.1667, 0.5, 0.1075], ["Si", 0.3333, 0.8333, 0.1075], ["Si", 0.1667, 1.0, 0.1075], ["Si", 0.3333, 0.3333, 0.1075], ["Si", 0.5, 0.6667, 0.1075], ["Si", 0.5, 0.1667, 0.1075], ["Si", 0.6667, 0.5, 0.1075], ["Si", 0.8333, 0.8333, 0.1075], ["Si", 0.6667, 1.0, 0.1075], ["Si", 0.8333, 0.3333, 0.1075], ["Si", 0.0, 0.6667, 0.1075], ["Si", 0.0, 0.1667, 0.1075], ["C", 0.1667, 0.6667, 0.121], ["C", 0.3333, 0.0, 0.121], ["C", 0.1667, 0.1667, 0.121], ["C", 0.3333, 0.5, 0.121], ["C", 0.5, 0.8333, 0.121], ["C", 0.5, 0.3333, 0.121], ["C", 0.6667, 0.6667, 0.121], ["C", 0.8333, 0.0, 0.121], ["C", 0.6667, 0.1667, 0.121], ["C", 0.8333, 0.5, 0.121], ["C", 0.0, 0.8333, 0.121], ["C", 0.0, 0.3333, 0.121], ["Si", 0.1667, 0.6667, 0.1613], ["Si", 0.3333, 0.0, 0.1613], ["Si", 0.1667, 0.1667, 0.1613], ["Si", 0.3333, 0.5, 0.1613], ["Si", 0.5, 0.8333, 0.1613], ["Si", 0.5, 0.3333, 0.1613], ["Si", 0.6667, 0.6667, 0.1613], ["Si", 0.8333, 0.0, 0.1613], ["Si", 0.6667, 0.1667, 0.1613], ["Si", 0.8333, 0.5, 0.1613], ["Si", 0.0, 0.8333, 0.1613], ["Si", 0.0, 0.3333, 0.1613], ["C", 1.0, 0.5, 0.1746], ["C", 0.1667, 0.8333, 0.1746], ["C", 0.0, 0.0, 0.1746], ["C", 0.1667, 0.3333, 0.1746], ["C", 0.3333, 0.6667, 0.1746], ["C", 0.3333, 0.1667, 0.1746], ["C", 0.5, 0.5, 0.1746], ["C", 0.6667, 0.8333, 0.1746], ["C", 0.5, 1.0, 0.1746], ["C", 0.6667, 0.3333, 0.1746], ["C", 0.8333, 0.6667, 0.1746], ["C", 0.8333, 0.1667, 0.1746], ["Si", 1.0, 0.5, 0.2151], ["Si", 0.1667, 0.8333, 0.2151], ["Si", 0.0, 0.0, 0.2151], ["Si", 0.1667, 0.3333, 0.2151], ["Si", 0.3333, 0.6667, 0.2151], ["Si", 0.3333, 0.1667, 0.2151], ["Si", 0.5, 0.5, 0.2151], ["Si", 0.6667, 0.8333, 0.2151], ["Si", 0.5, 1.0, 0.2151], ["Si", 0.6667, 0.3333, 0.2151], ["Si", 0.8333, 0.6667, 0.2151], ["Si", 0.8333, 0.1667, 0.2151], ["C", 0.1667, 0.6667, 0.2286], ["C", 0.3333, 0.0, 0.2286], ["C", 0.1667, 0.1667, 0.2286], ["C", 0.3333, 0.5, 0.2286], ["C", 0.5, 0.8333, 0.2286], ["C", 0.5, 0.3333, 0.2286], ["C", 0.6667, 0.6667, 0.2286], ["C", 0.8333, 0.0, 0.2286], ["C", 0.6667, 0.1667, 0.2286], ["C", 0.8333, 0.5, 0.2286], ["C", 0.0, 0.8333, 0.2286], ["C", 0.0, 0.3333, 0.2286], ["H", 0.1667, 0.6667, 0.2514], ["H", 0.3333, 0.0, 0.2514], ["H", 0.1667, 0.1667, 0.2514], ["H", 0.3333, 0.5, 0.2514], ["H", 0.5, 0.8333, 0.2514], ["H", 0.5, 0.3333, 0.2514], ["H", 0.6667, 0.6667, 0.2514], ["H", 0.8333, 0.0, 0.2514], ["H", 0.6667, 0.1667, 0.2514], ["H", 0.8333, 0.5, 0.2514], ["H", 0.0, 0.8333, 0.2514], ["H", 0.0, 0.3333, 0.2514], ["In", 0.5839, 0.9126, 0.8201], ["O", 0.2308, 0.8974, 0.8324], ["In", 0.584, 0.7973, 0.7603], ["In", 0.5345, 0.989, 0.7093], ["O", 0.3505, 0.369, 0.7993], ["O", 0.3271, 0.0141, 0.6706], ["In", 0.3304, 0.335, 0.6475], ["In", 0.0091, 0.8018, 0.9417], ["In", 0.9983, 0.6649, 0.6997], ["O", 0.5419, 0.7088, 0.7994], ["O", 0.7288, 0.3418, 0.8763], ["O", 0.4006, 0.1505, 0.8611], ["O", 0.494, 0.0011, 0.6214], ["O", 0.1639, 0.6469, 0.6784], ["In", 0.519, 0.688, 0.6498], ["O", 0.0081, 0.9933, 0.9652], ["In", 0.7658, 0.8133, 0.8805], ["O", 0.6117, 0.1964, 0.7266], ["O", 0.7768, 0.9953, 0.7857], ["O", 0.4964, 0.5063, 0.9643], ["O", 0.1674, 0.8474, 0.621], ["O", 0.6594, 0.3406, 0.6208], ["O", 0.1728, 0.3442, 0.62], ["O", 0.4821, 0.5318, 0.8586], ["O", 0.2667, 0.4874, 0.9122], ["O", 0.0562, 0.0616, 0.7279], ["In", 0.53, 0.3723, 0.8762], ["O", 0.9328, 0.5162, 0.8387], ["In", 0.6601, 0.6513, 0.937], ["O", 0.6553, 0.1297, 0.6739], ["O", 0.9917, 0.0123, 0.6197], ["In", 0.7683, 0.055, 0.6481], ["O", 0.4441, 0.8157, 0.8545], ["In", 0.291, 0.1204, 0.8235], ["O", 0.1858, 0.1744, 0.6754], ["In", 0.8596, 0.0219, 0.9409], ["In", 0.3132, 0.3543, 0.9393], ["O", 0.0797, 0.727, 0.7805], ["In", 0.8098, 0.3211, 0.7034], ["O", 0.5997, 0.3898, 0.828], ["In", 0.1573, 0.5834, 0.934], ["O", 0.6911, 0.5684, 0.8979], ["O", 0.7444, 0.8939, 0.843], ["Hf", 0.0351, 0.2022, 0.7019], ["O", 0.4975, 0.0024, 0.9645], ["Hf", 0.8682, 0.6063, 0.762], ["O", 0.1764, 0.3952, 0.7204], ["O", 0.3637, 0.1054, 0.7837], ["O", 0.3287, 0.1757, 0.9652], ["Hf", 0.7502, 0.3385, 0.8283], ["O", 0.3394, 0.6786, 0.9635], ["O", 0.3256, 0.5091, 0.667], ["In", 0.2381, 0.0586, 0.7106], ["Hf", 0.3656, 0.6175, 0.8768], ["In", 0.1617, 0.3416, 0.8219], ["O", 0.0315, 0.8601, 0.6852], ["In", 0.5525, 0.5442, 0.8158], ["O", 0.3172, 0.9227, 0.728], ["In", 0.8659, 0.2065, 0.7696], ["O", 0.5076, 0.5142, 0.6213], ["O", 0.4876, 0.9108, 0.7797], ["O", 0.3089, 0.7569, 0.9035], ["O", 0.0029, 0.5051, 0.9648], ["O", 0.4455, 0.5899, 0.7363], ["In", 0.3075, 0.6055, 0.7046], ["In", 0.2886, 0.8879, 0.7729], ["In", 0.7087, 0.5252, 0.6485], ["O", 0.5182, 0.0454, 0.9072], ["O", 0.4244, 0.2881, 0.9141], ["In", 0.8784, 0.5721, 0.8823], ["O", 0.8842, 0.0204, 0.6773], ["In", 0.1096, 0.4658, 0.6472], ["O", 0.3343, 0.6768, 0.6214], ["O", 0.082, 0.3325, 0.7814], ["O", 0.8227, 0.0493, 0.8987], ["In", 0.485, 0.8489, 0.9343], ["O", 0.0902, 0.112, 0.8228], ["O", 0.8466, 0.2012, 0.6178], ["O", 0.6482, 0.4812, 0.7533], ["O", 0.7606, 0.3203, 0.7851], ["O", 0.8227, 0.6649, 0.9656], ["O", 0.6565, 0.6582, 0.6808], ["In", 0.5505, 0.4786, 0.7119], ["O", 0.563, 0.7384, 0.9069], ["In", 0.274, 0.3716, 0.757], ["O", 0.0267, 0.657, 0.9136], ["In", 0.8317, 0.8579, 0.7055], ["O", 0.6602, 0.3331, 0.9641], ["In", 0.5153, 0.1748, 0.6492], ["O", 0.874, 0.7343, 0.7329], ["O", 0.8645, 0.8422, 0.92], ["In", 0.54, 0.2579, 0.7613], ["O", 0.1516, 0.329, 0.9651], ["O", 0.6641, 0.8377, 0.9631], ["O", 0.9186, 0.7628, 0.8598], ["O", 0.8358, 0.6825, 0.6207], ["O", 0.3323, 0.1711, 0.6208], ["In", 0.1159, 0.9829, 0.6482], ["In", 0.7114, 0.1385, 0.8832], ["O", 0.1812, 0.8362, 0.9649], ["In", 0.8909, 0.9264, 0.8119], ["O", 0.9399, 0.5135, 0.7333], ["In", 0.0221, 0.7293, 0.8245], ["O", 0.686, 0.1306, 0.8381], ["O", 0.9687, 0.3125, 0.6749], ["O", 0.8335, 0.7106, 0.799], ["O", 0.6612, 0.8934, 0.7227], ["O", 0.8118, 0.4945, 0.6823], ["O", 0.4573, 0.8082, 0.6788], ["O", 0.0016, 0.52, 0.6195], ["O", 0.8275, 0.1628, 0.9643], ["O", 0.2026, 0.4918, 0.8512], ["In", 0.353, 0.933, 0.8723], ["O", 0.3805, 0.2777, 0.7321], ["In", 0.4964, 0.176, 0.9405], ["In", 0.3109, 0.8279, 0.6497], ["O", 0.5147, 0.3575, 0.6709], ["O", 0.6661, 0.8537, 0.6222], ["O", 0.8738, 0.194, 0.727]]}, "structure_after_r2scan": {"lattice_angstrom": [[9.228, 5.328, 0.0], [-9.228, 5.328, 0.0], [0.0, 0.0, 46.825]], "sites_fractional": [["Si", 0.0011, 0.5031, 0.586], ["Si", 0.168, 0.8364, 0.586], ["Si", 0.9981, 0.0053, 0.5847], ["Si", 0.1686, 0.3332, 0.5845], ["Si", 0.3331, 0.668, 0.5856], ["Si", 0.336, 0.1657, 0.5849], ["Si", 0.5038, 0.5021, 0.5849], ["Si", 0.6686, 0.8378, 0.5861], ["Si", 0.4989, 0.9985, 0.5856], ["Si", 0.6679, 0.3348, 0.5847], ["Si", 0.8372, 0.6721, 0.5869], ["Si", 0.8347, 0.1736, 0.5842], ["C", 0.1681, 0.67, 0.5724], ["C", 0.3341, 0.9997, 0.5718], ["C", 0.1688, 0.1672, 0.5718], ["C", 0.336, 0.5024, 0.5724], ["C", 0.5006, 0.8333, 0.5724], ["C", 0.501, 0.335, 0.5718], ["C", 0.6696, 0.6708, 0.5729], ["C", 0.832, 0.0034, 0.5717], ["C", 0.6645, 0.1672, 0.5717], ["C", 0.8343, 0.5036, 0.5726], ["C", 0.0017, 0.8376, 0.5728], ["C", 0.0037, 0.3378, 0.5715], ["Si", 0.1671, 0.6674, 0.5318], ["Si", 0.3333, 0.9997, 0.5315], ["Si", 0.167, 0.1665, 0.5315], ["Si", 0.3339, 0.5007, 0.5316], ["Si", 0.5001, 0.8332, 0.5317], ["Si", 0.5, 0.3335, 0.5314], ["Si", 0.6673, 0.6675, 0.5319], ["Si", 0.8326, 0.0002, 0.5314], ["Si", 0.6657, 0.1664, 0.5315], ["Si", 0.8335, 0.5007, 0.5319], ["Si", 0.0003, 0.8338, 0.5319], ["Si", 0.0008, 0.3344, 0.5315], ["C", 0.1667, 0.5, 0.5181], ["C", 0.3333, 0.8333, 0.5181], ["C", 0.1667, 1.0, 0.5181], ["C", 0.3333, 0.3333, 0.5181], ["C", 0.5, 0.6667, 0.5181], ["C", 0.5, 0.1667, 0.5181], ["C", 0.6667, 0.5, 0.5181], ["C", 0.8333, 0.8333, 0.5181], ["C", 0.6667, 1.0, 0.5181], ["C", 0.8333, 0.3333, 0.5181], ["C", 0.0, 0.6667, 0.5181], ["C", 0.0, 0.1667, 0.5181], ["Si", 0.1667, 0.5, 0.4777], ["Si", 0.3333, 0.8333, 0.4777], ["Si", 0.1667, 1.0, 0.4777], ["Si", 0.3333, 0.3333, 0.4777], ["Si", 0.5, 0.6667, 0.4777], ["Si", 0.5, 0.1667, 0.4777], ["Si", 0.6667, 0.5, 0.4777], ["Si", 0.8333, 0.8333, 0.4777], ["Si", 0.6667, 1.0, 0.4777], ["Si", 0.8333, 0.3333, 0.4777], ["Si", 0.0, 0.6667, 0.4777], ["Si", 0.0, 0.1667, 0.4777], ["C", 0.1667, 0.6667, 0.4642], ["C", 0.3333, 0.0, 0.4642], ["C", 0.1667, 0.1667, 0.4642], ["C", 0.3333, 0.5, 0.4642], ["C", 0.5, 0.8333, 0.4642], ["C", 0.5, 0.3333, 0.4642], ["C", 0.6667, 0.6667, 0.4642], ["C", 0.8333, 0.0, 0.4642], ["C", 0.6667, 0.1667, 0.4642], ["C", 0.8333, 0.5, 0.4642], ["C", 0.0, 0.8333, 0.4642], ["C", 0.0, 0.3333, 0.4642], ["Si", 0.1667, 0.6667, 0.4239], ["Si", 0.3333, 0.0, 0.4239], ["Si", 0.1667, 0.1667, 0.4239], ["Si", 0.3333, 0.5, 0.4239], ["Si", 0.5, 0.8333, 0.4239], ["Si", 0.5, 0.3333, 0.4239], ["Si", 0.6667, 0.6667, 0.4239], ["Si", 0.8333, 0.0, 0.4239], ["Si", 0.6667, 0.1667, 0.4239], ["Si", 0.8333, 0.5, 0.4239], ["Si", 0.0, 0.8333, 0.4239], ["Si", 0.0, 0.3333, 0.4239], ["C", 1.0, 0.5, 0.4106], ["C", 0.1667, 0.8333, 0.4106], ["C", 0.0, 0.0, 0.4106], ["C", 0.1667, 0.3333, 0.4106], ["C", 0.3333, 0.6667, 0.4106], ["C", 0.3333, 0.1667, 0.4106], ["C", 0.5, 0.5, 0.4106], ["C", 0.6667, 0.8333, 0.4106], ["C", 0.5, 1.0, 0.4106], ["C", 0.6667, 0.3333, 0.4106], ["C", 0.8333, 0.6667, 0.4106], ["C", 0.8333, 0.1667, 0.4106], ["Si", 1.0, 0.5, 0.3702], ["Si", 0.1667, 0.8333, 0.3702], ["Si", 0.0, 0.0, 0.3702], ["Si", 0.1667, 0.3333, 0.3702], ["Si", 0.3333, 0.6667, 0.3702], ["Si", 0.3333, 0.1667, 0.3702], ["Si", 0.5, 0.5, 0.3702], ["Si", 0.6667, 0.8333, 0.3702], ["Si", 0.5, 1.0, 0.3702], ["Si", 0.6667, 0.3333, 0.3702], ["Si", 0.8333, 0.6667, 0.3702], ["Si", 0.8333, 0.1667, 0.3702], ["C", 0.1667, 0.6667, 0.3567], ["C", 0.3333, 0.0, 0.3567], ["C", 0.1667, 0.1667, 0.3567], ["C", 0.3333, 0.5, 0.3567], ["C", 0.5, 0.8333, 0.3567], ["C", 0.5, 0.3333, 0.3567], ["C", 0.6667, 0.6667, 0.3567], ["C", 0.8333, 0.0, 0.3567], ["C", 0.6667, 0.1667, 0.3567], ["C", 0.8333, 0.5, 0.3567], ["C", 0.0, 0.8333, 0.3567], ["C", 0.0, 0.3333, 0.3567], ["H", 0.1667, 0.6667, 0.3338], ["H", 0.3333, 0.0, 0.3338], ["H", 0.1667, 0.1667, 0.3338], ["H", 0.3333, 0.5, 0.3338], ["H", 0.5, 0.8333, 0.3338], ["H", 0.5, 0.3333, 0.3338], ["H", 0.6667, 0.6667, 0.3338], ["H", 0.8333, 0.0, 0.3338], ["H", 0.6667, 0.1667, 0.3338], ["H", 0.8333, 0.5, 0.3338], ["H", 0.0, 0.8333, 0.3338], ["H", 0.0, 0.3333, 0.3338], ["Si", 0.998, 0.4977, 0.9995], ["Si", 0.1693, 0.831, 0.9998], ["Si", 0.0015, 0.9954, 0.0001], ["Si", 0.1598, 0.3295, 0.0], ["Si", 0.331, 0.6636, 0.9994], ["Si", 0.3301, 0.1646, 0.0008], ["Si", 0.496, 0.4957, 0.0002], ["Si", 0.6648, 0.8308, 0.9994], ["Si", 0.4992, 0.9969, 0.0003], ["Si", 0.6643, 0.33, 0.9987], ["Si", 0.8297, 0.6605, 0.0011], ["Si", 0.8311, 0.1641, 0.9985], ["C", 0.1666, 0.6642, 0.0133], ["C", 0.3334, 0.9988, 0.0134], ["C", 0.1639, 0.1644, 0.0136], ["C", 0.3302, 0.4969, 0.0129], ["C", 0.4988, 0.83, 0.0127], ["C", 0.4984, 0.3315, 0.0134], ["C", 0.6634, 0.664, 0.0129], ["C", 0.8328, 0.9965, 0.0124], ["C", 0.6653, 0.164, 0.0128], ["C", 0.8305, 0.4955, 0.0133], ["C", 0.9998, 0.8285, 0.0132], ["C", 0.9957, 0.3304, 0.0132], ["Si", 0.1667, 0.6661, 0.0535], ["Si", 0.3335, 0.9999, 0.0537], ["Si", 0.166, 0.1664, 0.0538], ["Si", 0.3325, 0.4994, 0.0535], ["Si", 0.4998, 0.8327, 0.0535], ["Si", 0.4999, 0.3331, 0.0536], ["Si", 0.6659, 0.6662, 0.0537], ["Si", 0.8332, 0.9994, 0.0532], ["Si", 0.6667, 0.1666, 0.0533], ["Si", 0.8327, 0.4986, 0.0535], ["Si", 0.0002, 0.8323, 0.0536], ["Si", 0.9989, 0.3327, 0.0534], ["C", 0.1667, 0.5, 0.0671], ["C", 0.3333, 0.8333, 0.0671], ["C", 0.1667, 1.0, 0.0671], ["C", 0.3333, 0.3333, 0.0671], ["C", 0.5, 0.6667, 0.0671], ["C", 0.5, 0.1667, 0.0671], ["C", 0.6667, 0.5, 0.0671], ["C", 0.8333, 0.8333, 0.0671], ["C", 0.6667, 1.0, 0.0671], ["C", 0.8333, 0.3333, 0.0671], ["C", 0.0, 0.6667, 0.0671], ["C", 0.0, 0.1667, 0.0671], ["Si", 0.1667, 0.5, 0.1075], ["Si", 0.3333, 0.8333, 0.1075], ["Si", 0.1667, 1.0, 0.1075], ["Si", 0.3333, 0.3333, 0.1075], ["Si", 0.5, 0.6667, 0.1075], ["Si", 0.5, 0.1667, 0.1075], ["Si", 0.6667, 0.5, 0.1075], ["Si", 0.8333, 0.8333, 0.1075], ["Si", 0.6667, 1.0, 0.1075], ["Si", 0.8333, 0.3333, 0.1075], ["Si", 0.0, 0.6667, 0.1075], ["Si", 0.0, 0.1667, 0.1075], ["C", 0.1667, 0.6667, 0.121], ["C", 0.3333, 0.0, 0.121], ["C", 0.1667, 0.1667, 0.121], ["C", 0.3333, 0.5, 0.121], ["C", 0.5, 0.8333, 0.121], ["C", 0.5, 0.3333, 0.121], ["C", 0.6667, 0.6667, 0.121], ["C", 0.8333, 0.0, 0.121], ["C", 0.6667, 0.1667, 0.121], ["C", 0.8333, 0.5, 0.121], ["C", 0.0, 0.8333, 0.121], ["C", 0.0, 0.3333, 0.121], ["Si", 0.1667, 0.6667, 0.1613], ["Si", 0.3333, 0.0, 0.1613], ["Si", 0.1667, 0.1667, 0.1613], ["Si", 0.3333, 0.5, 0.1613], ["Si", 0.5, 0.8333, 0.1613], ["Si", 0.5, 0.3333, 0.1613], ["Si", 0.6667, 0.6667, 0.1613], ["Si", 0.8333, 0.0, 0.1613], ["Si", 0.6667, 0.1667, 0.1613], ["Si", 0.8333, 0.5, 0.1613], ["Si", 0.0, 0.8333, 0.1613], ["Si", 0.0, 0.3333, 0.1613], ["C", 1.0, 0.5, 0.1746], ["C", 0.1667, 0.8333, 0.1746], ["C", 0.0, 0.0, 0.1746], ["C", 0.1667, 0.3333, 0.1746], ["C", 0.3333, 0.6667, 0.1746], ["C", 0.3333, 0.1667, 0.1746], ["C", 0.5, 0.5, 0.1746], ["C", 0.6667, 0.8333, 0.1746], ["C", 0.5, 1.0, 0.1746], ["C", 0.6667, 0.3333, 0.1746], ["C", 0.8333, 0.6667, 0.1746], ["C", 0.8333, 0.1667, 0.1746], ["Si", 1.0, 0.5, 0.2151], ["Si", 0.1667, 0.8333, 0.2151], ["Si", 0.0, 0.0, 0.2151], ["Si", 0.1667, 0.3333, 0.2151], ["Si", 0.3333, 0.6667, 0.2151], ["Si", 0.3333, 0.1667, 0.2151], ["Si", 0.5, 0.5, 0.2151], ["Si", 0.6667, 0.8333, 0.2151], ["Si", 0.5, 1.0, 0.2151], ["Si", 0.6667, 0.3333, 0.2151], ["Si", 0.8333, 0.6667, 0.2151], ["Si", 0.8333, 0.1667, 0.2151], ["C", 0.1667, 0.6667, 0.2286], ["C", 0.3333, 0.0, 0.2286], ["C", 0.1667, 0.1667, 0.2286], ["C", 0.3333, 0.5, 0.2286], ["C", 0.5, 0.8333, 0.2286], ["C", 0.5, 0.3333, 0.2286], ["C", 0.6667, 0.6667, 0.2286], ["C", 0.8333, 0.0, 0.2286], ["C", 0.6667, 0.1667, 0.2286], ["C", 0.8333, 0.5, 0.2286], ["C", 0.0, 0.8333, 0.2286], ["C", 0.0, 0.3333, 0.2286], ["H", 0.1667, 0.6667, 0.2514], ["H", 0.3333, 0.0, 0.2514], ["H", 0.1667, 0.1667, 0.2514], ["H", 0.3333, 0.5, 0.2514], ["H", 0.5, 0.8333, 0.2514], ["H", 0.5, 0.3333, 0.2514], ["H", 0.6667, 0.6667, 0.2514], ["H", 0.8333, 0.0, 0.2514], ["H", 0.6667, 0.1667, 0.2514], ["H", 0.8333, 0.5, 0.2514], ["H", 0.0, 0.8333, 0.2514], ["H", 0.0, 0.3333, 0.2514], ["In", 0.5801, 0.8812, 0.8218], ["O", 0.2236, 0.8643, 0.8326], ["In", 0.5761, 0.7644, 0.7617], ["In", 0.5346, 0.9689, 0.7062], ["O", 0.3203, 0.3138, 0.7993], ["O", 0.3931, 0.0093, 0.6764], ["In", 0.3346, 0.309, 0.6464], ["In", 0.0052, 0.7799, 0.9416], ["In", 0.0021, 0.636, 0.6976], ["O", 0.575, 0.6836, 0.8011], ["O", 0.7229, 0.3183, 0.8764], ["O", 0.3921, 0.1184, 0.8617], ["O", 0.4899, 0.986, 0.6208], ["O", 0.1708, 0.6156, 0.6786], ["In", 0.5141, 0.6696, 0.647], ["O", 0.0078, 0.9846, 0.9649], ["In", 0.7571, 0.7814, 0.8808], ["O", 0.6473, 0.1594, 0.7321], ["O", 0.7614, 0.9593, 0.7863], ["O", 0.4904, 0.4955, 0.9644], ["O", 0.1685, 0.8423, 0.6218], ["O", 0.6658, 0.3351, 0.62], ["O", 0.177, 0.3294, 0.6195], ["O", 0.4704, 0.4958, 0.8601], ["O", 0.2512, 0.4568, 0.9118], ["O", 0.1026, 0.063, 0.7316], ["In", 0.5259, 0.343, 0.8773], ["O", 0.9241, 0.4832, 0.838], ["In", 0.6578, 0.6347, 0.9377], ["O", 0.6859, 0.1127, 0.6736], ["O", 0.9832, 0.0147, 0.6195], ["In", 0.8113, 0.0465, 0.6469], ["O", 0.432, 0.7796, 0.8544], ["In", 0.2845, 0.0865, 0.8238], ["O", 0.1918, 0.1345, 0.6732], ["In", 0.8586, 0.0097, 0.9416], ["In", 0.3082, 0.3332, 0.9407], ["O", 0.0834, 0.6837, 0.7789], ["In", 0.8259, 0.2933, 0.7019], ["O", 0.5883, 0.359, 0.8274], ["In", 0.1511, 0.5563, 0.9354], ["O", 0.6888, 0.5473, 0.898], ["O", 0.7474, 0.8816, 0.8452], ["Hf", 0.0579, 0.1768, 0.7003], ["O", 0.4953, 0.9895, 0.9647], ["Hf", 0.8751, 0.5936, 0.7584], ["O", 0.2063, 0.3622, 0.7202], ["O", 0.3671, 0.0774, 0.7841], ["O", 0.326, 0.1665, 0.9657], ["Hf", 0.7381, 0.3065, 0.8284], ["O", 0.3344, 0.6666, 0.9638], ["O", 0.3311, 0.4824, 0.6661], ["In", 0.2567, 0.0285, 0.7079], ["Hf", 0.3541, 0.5842, 0.8773], ["In", 0.1298, 0.2928, 0.8211], ["O", 0.0979, 0.8409, 0.6825], ["In", 0.5059, 0.4891, 0.8166], ["O", 0.328, 0.8958, 0.7294], ["In", 0.8308, 0.1556, 0.7652], ["O", 0.5127, 0.5017, 0.6208], ["O", 0.4666, 0.8528, 0.7833], ["O", 0.3036, 0.729, 0.9036], ["O", 0.9969, 0.5047, 0.9651], ["O", 0.48, 0.5888, 0.7316], ["In", 0.3172, 0.5773, 0.704], ["In", 0.2858, 0.8582, 0.7729], ["In", 0.7144, 0.5107, 0.6478], ["O", 0.5107, 0.0198, 0.9075], ["O", 0.4176, 0.2648, 0.9145], ["In", 0.8744, 0.5494, 0.8818], ["O", 0.901, 0.9696, 0.6771], ["In", 0.1163, 0.4501, 0.6457], ["O", 0.3319, 0.6659, 0.6216], ["O", 0.0483, 0.2603, 0.7805], ["O", 0.819, 0.0318, 0.8996], ["In", 0.4814, 0.8296, 0.935], ["O", 0.0799, 0.0709, 0.8237], ["O", 0.836, 0.1917, 0.6182], ["O", 0.6595, 0.4555, 0.7512], ["O", 0.7486, 0.2791, 0.7861], ["O", 0.8203, 0.6556, 0.966], ["O", 0.6527, 0.6301, 0.6787], ["In", 0.5403, 0.4435, 0.7115], ["O", 0.5537, 0.71, 0.9066], ["In", 0.2231, 0.2536, 0.7573], ["O", 0.0246, 0.6362, 0.9127], ["In", 0.7769, 0.8074, 0.7054], ["O", 0.6561, 0.3261, 0.9641], ["In", 0.5449, 0.1633, 0.6481], ["O", 0.8849, 0.7202, 0.7274], ["O", 0.8626, 0.8238, 0.9196], ["In", 0.5496, 0.2297, 0.7609], ["O", 0.1508, 0.3297, 0.9651], ["O", 0.6607, 0.8273, 0.9627], ["O", 0.9048, 0.7296, 0.8563], ["O", 0.8457, 0.6854, 0.6222], ["O", 0.3441, 0.1592, 0.62], ["In", 0.0612, 0.9297, 0.6476], ["In", 0.7044, 0.1152, 0.8843], ["O", 0.1817, 0.8343, 0.9648], ["In", 0.878, 0.8899, 0.8127], ["O", 0.9427, 0.4868, 0.7316], ["In", 0.0197, 0.6944, 0.8225], ["O", 0.6714, 0.1, 0.8394], ["O", 0.9891, 0.2772, 0.6725], ["O", 0.8617, 0.7055, 0.794], ["O", 0.6659, 0.8907, 0.7264], ["O", 0.8236, 0.4641, 0.679], ["O", 0.4615, 0.7813, 0.6785], ["O", 0.0037, 0.5114, 0.6204], ["O", 0.8257, 0.1543, 0.9639], ["O", 0.2003, 0.4552, 0.8489], ["In", 0.3453, 0.9008, 0.8732], ["O", 0.3962, 0.2409, 0.7319], ["In", 0.4927, 0.159, 0.942], ["In", 0.3089, 0.8165, 0.6509], ["O", 0.5219, 0.3359, 0.6709], ["O", 0.6699, 0.8446, 0.6222], ["O", 0.9018, 0.1712, 0.7246]]}, "definitions": "The barrier for holes is the channel's valence edge less the insulator's, and that for electrons is the insulator's conduction edge less the channel's. By our own rule, the glass's valence edge passes over one filled level for every 20 anions, which in oxides usually puts it 0.2 to 0.7 eV under the highest, and with nitrogen can put it further. Its conduction edge passes over up to as many empty levels that are spread over fewer than ten atoms.", "notes_on_the_results": {"why_null": "Most of this design's stacks have no gap, so charge can cross their interfaces and pin the line-up. The mean barriers are left null, as are those of each stack with no gap."}, "run_times": ["r²SCAN and HSE06 on the channel's crystal (8 atoms): 8 s on 16 vCPUs (Intel Xeon).", "melt, quench and vibrations of the glass with PET-MAD, 6 runs (115 atoms): 1,716 to 1,802 s each on 4 vCPUs (AMD EPYC).", "r²SCAN relaxation of the glass in the DFT code, 6 runs (115 atoms): 236 to 539 s each on 16 vCPUs (AMD EPYC, Intel Xeon).", "levels of the glass in the DFT code, once with HSE06 and twice with dielectric-dependent PBE0, 6 runs (115 atoms): 492 to 1,246 s each on 16 vCPUs (AMD EPYC, Intel Xeon).", "melt and quench of the insulator on the channel with PET-MAD, 10 runs (287 atoms): 749 to 1,466 s each on 16 vCPUs (AMD EPYC, Intel Xeon).", "r²SCAN relaxation of the stack in the DFT code, 10 runs (383 atoms): 252 to 558 s each on 16 vCPUs (AMD EPYC, Intel Xeon)."]}